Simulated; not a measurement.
{"formula": "HgInPSe", "space_group": "R3m", "property": "Seebeck coefficient against doping and temperature", "of": {"carriers": "holes"}, "method": {"name": "Boltzmann equation at a constant relaxation time, on r²SCAN's bands with spin–orbit coupling and without rVV10", "program": "The DFT code and BoltzTraP2 26.3.1", "known_error": "In our tests on 18 doped crystals with gaps under 1 eV in r²SCAN, it missed 76 measured coefficients by 24 μV/K in the median, and nine in ten by under 100."}, "notes": ["BoltzTraP2 interpolated the bands from 199 k-points that symmetry leaves distinct, and misses further points near the edges by about 2 meV.", "The undoped values hang on the gap, and the coefficient above all on the assumption that electrons and holes have the same relaxation time. At 300 K they hold only for a perfect crystal, since a real one's defects can outnumber so few carriers.", "Each mass is that of one parabolic band with as many holes and the same conductivity or Seebeck coefficient. Those are of the holes alone, and count the undoped crystal's own among them.", "The values without an axis are for grains of all orientations side by side.", "While one sign of carrier conducts, the coefficient depends on how the relaxation time changes with energy, and not on its length. The second set of values has scattering in proportion to the density of states, which in doped crystals missed measurements by more, nearly always falling short, and sometimes had the wrong sign.", "Doping only moves the Fermi level in the static crystal's bands, which is crude at 10²¹ per cm³. Phonon drag and polarons are left out, and whether the crystal can be so doped or so heated isn't calculated.", "The remaining notes are on the crystal's structure and ground state.", "The ground state's two gaps alone don't show whether spin–orbit coupling has inverted the bands."], "caution": "Some of these results are doubtful; see the notes after them.", "structure": {"cell": {"a": 4.213, "c": 21.064}, "sites": [["Hg", "3a", 0, 0, 0], ["In", "3a", 0, 0, 0.4868], ["P", "3a", 0, 0, 0.1171], ["Se", "3a", 0, 0, 0.6111]], "relaxed_in": "r²SCAN+rVV10", "starting_structure": "a calculated one, made by putting other elements into a structure from the Materials Project or the Crystallography Open Database and relaxing it with the learned potential PET-OMat"}, "values": {"net_doping_per_cm3": [1e+18, 1e+19, 1e+20, 1e+21], "seebeck_coefficient_microvolt_per_K": {"300 K": [403, 240, 122, 44], "600 K": [-56, 329, 206, 83], "900 K": [-88, 133, 260, 117]}, "seebeck_coefficient_with_scattering_by_density_of_states_microvolt_per_K": {"300 K": [57, 101, 52, 16], "600 K": [-180, -225, 67, 35], "900 K": [-104, -163, -103, 51]}, "seebeck_coefficient_by_axis_microvolt_per_K": {"a": {"300 K": [398, 233, 119, 40], "600 K": [-28, 330, 201, 78], "900 K": [-70, 157, 254, 111]}, "c": {"300 K": [437, 277, 134, 55], "600 K": [-130, 325, 228, 98], "900 K": [-129, 63, 282, 134]}}, "conductivity_over_relaxation_time_1e18_per_ohm_m_s": {"300 K": [0.065, 0.57, 4.5, 38], "600 K": [0.26, 0.5, 4.3, 37], "900 K": [1.0, 0.83, 4.1, 36]}, "conductivity_over_relaxation_time_by_axis_1e18_per_ohm_m_s": {"a": {"300 K": [0.085, 0.74, 5.5, 43], "600 K": [0.28, 0.61, 5.2, 42], "900 K": [1.1, 0.93, 4.9, 41]}, "c": {"300 K": [0.026, 0.25, 2.5, 28], "600 K": [0.21, 0.28, 2.5, 28], "900 K": [0.94, 0.64, 2.7, 28]}}, "undoped_seebeck_coefficient_microvolt_per_K": {"300 K": -266, "600 K": -144, "900 K": -104}, "undoped_seebeck_coefficient_with_scattering_by_density_of_states_microvolt_per_K": {"300 K": -298, "600 K": -140, "900 K": -95}, "undoped_seebeck_coefficient_by_axis_microvolt_per_K": {"a": {"300 K": -245, "600 K": -129, "900 K": -89}, "c": {"300 K": -320, "600 K": -180, "900 K": -139}}, "undoped_conductivity_over_relaxation_time_1e18_per_ohm_m_s": {"300 K": 0.022, "600 K": 0.36, "900 K": 1.1}, "undoped_conductivity_over_relaxation_time_by_axis_1e18_per_ohm_m_s": {"a": {"300 K": 0.024, "600 K": 0.38, "900 K": 1.1}, "c": {"300 K": 0.018, "600 K": 0.32, "900 K": 1.0}}, "undoped_carriers_of_each_sign_per_cm3": {"300 K": 3e+16, "600 K": 7e+17, "900 K": 2.9e+18}, "fermi_level_below_the_valence_band_top_eV": {"300 K": [-0.05, 0.01, 0.11, 0.33], "600 K": [-0.17, -0.07, 0.07, 0.32], "900 K": [-0.26, -0.17, 0.02, 0.3]}, "conductivity_mass_in_electron_masses": {"300 K": [0.44, 0.49, 0.63, 0.74], "600 K": [0.59, 0.6, 0.65, 0.75], "900 K": [0.66, 0.67, 0.69, 0.78]}, "seebeck_mass_in_electron_masses": {"300 K": [0.54, 0.62, 0.99, 1.5], "600 K": [0.92, 0.95, 1.1, 1.4], "900 K": [1.1, 1.1, 1.2, 1.5]}, "highest_power_factor_over_relaxation_time_1e10_W_per_m_K2_s": {"300 K": 7.4, "600 K": 26, "900 K": 50}, "doping_at_that_power_factor_per_cm3": {"300 K": 2e+20, "600 K": 9e+20, "900 K": 1e+21}, "seebeck_coefficient_at_that_power_factor_microvolt_per_K": {"300 K": 84, "600 K": 87, "900 K": 117}, "with_a_coefficient_of_at_least_100_microvolt_per_K": {"highest_power_factor_over_relaxation_time_1e10_W_per_m_K2_s": {"300 K": 7.2, "600 K": 26}, "doping_at_that_power_factor_per_cm3": {"300 K": 2e+20, "600 K": 7e+20}, "seebeck_coefficient_at_that_power_factor_microvolt_per_K": {"300 K": 100, "600 K": 100}}, "gap_of_these_bands_eV": 0.19}, "ground_state": {"method": "r²SCAN+rVV10", "program": "dft", "energy_above_hull_meV_per_atom": 29, "magnetic_order": "none"}, "notes_on_the_results": {"notes": ["The undoped crystal's own electrons and holes change the coefficient by 10 μV/K or more up to 10¹⁸ per cm³ at 300 K, up to 10¹⁹ at 600 K and up to 10¹⁹ at 900 K, and the second set's often at heavier doping and lower temperature too. Those values, of which some even have their sign reversed, hang on the gap, and on giving electrons and holes the same relaxation time. r²SCAN usually makes a gap too narrow. HSE06 gives these bands a gap of 0.55 eV.", "The bands have a gap of 0.19 eV, against a gap of 0.26 eV without spin–orbit coupling.", "Within 0.3 eV of their top, the valence bands have maxima at Γ (one valley) and at Γ (one valley, 0.11 eV lower).", "The highest power factor is sought among the dopings of 10¹⁷ to 10²¹ per cm³ that give the coefficient the carriers' own sign, and leave the Fermi level within 0.5 eV of the gap. At 900 K it is still rising at one of those limits. At 300 and 600 K its coefficient is under 100 μV/K in size, so the carriers' own conduction of heat would leave a poor thermoelectric.", "The remaining notes are on the crystal's structure and ground state.", "In r²SCAN+rVV10, a gap as narrow as this crystal's is often half the real one, or less."]}, "run_times": {"this_property": ["r²SCAN single point, 2 runs (4 atoms): 7 s (108 k-points) and 7 s (392 k-points) on 4 vCPUs (AMD EPYC).", "r²SCAN single point with band energies, 3 runs (4 atoms, 242 k-points): from 6 s (bands at 3 k-points) to 12 s (bands at 150 k-points) on 4 vCPUs (AMD EPYC), summing to 26 s.", "r²SCAN+SOC single point with band energies, 2 runs (4 atoms, 196 k-points): 20 s (bands at 20 k-points) and 26 s (bands at 48 k-points) on 4 vCPUs (AMD EPYC).", "r²SCAN+SOC single point with band energies, 2 runs (4 atoms, 196 k-points): 12 s (bands at 73 k-points) and 13 s (bands at 82 k-points) on 16 vCPUs (AMD EPYC).", "BoltzTraP2, band interpolation and Boltzmann transport (4 atoms, 10 bands, 199 irreducible k-points): 14 s on 4 vCPUs (Intel Xeon).", "BoltzTraP2, band interpolation and search for valleys (4 atoms, 10 bands, 199 irreducible k-points): 31 s on 4 vCPUs (Intel Xeon).", "Together these used 15 vCPU-minutes."]}}